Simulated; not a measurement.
{"formula": "La2Ni4GeP3", "space_group": "P4mm", "property": "electric field gradients and quadrupole couplings", "method": {"name": "r²SCAN", "program": "our DFT code", "known_error": "In our tests on 74 crystals, 83 quadrupole couplings of various elements lay typically 10% from the measured ones, and within 25% four times in five, though small ones can be far off."}, "notes": ["The gradients are for atoms at rest. Vzz is the tensor's principal value of largest size. A coupling is the size of eQVzz/h, for the isotope's tabulated quadrupole moment Q (Stone, IAEA, INDC(NDS)-0833, 2021). A site's number counts its element's sites in the structure's order."], "caution": "Some of these results are doubtful; see the notes after them.", "structure": {"cell": {"a": 4.034, "c": 9.778}, "sites": [["La", "1a", 0, 0, 0], ["La", "1b", 0.5, 0.5, 0.4888], ["Ni", "2c", 0.5, 0, 0.2436], ["Ni", "2c", 0.5, 0, 0.7542], ["Ge", "1a", 0, 0, 0.6273], ["P", "1a", 0, 0, 0.3595], ["P", "1b", 0.5, 0.5, 0.1332], ["P", "1b", 0.5, 0.5, 0.8579]], "relaxed_in": "r²SCAN", "starting_structure": "a calculated one from the Materials Project"}, "values": {"sites": {"La1": {"Vzz_1e21_V_per_m2": -1.5, "asymmetry": 0.0, "Vzz_axis": "along c", "isotope": "139La", "quadrupole_coupling_size_MHz": 7.49, "highest_NQR_line_MHz": 1.61}, "La2": {"Vzz_1e21_V_per_m2": -0.22, "asymmetry": 0.0, "Vzz_axis": "along c (towards a neighbouring P)", "isotope": "139La", "quadrupole_coupling_size_MHz": 1.11, "highest_NQR_line_MHz": 0.239}, "Ni1": {"Vzz_1e21_V_per_m2": 1.63, "asymmetry": 0.57, "isotope": "61Ni", "quadrupole_coupling_size_MHz": 6.38, "highest_NQR_line_MHz": 3.36}, "Ni2": {"Vzz_1e21_V_per_m2": 1.22, "asymmetry": 0.23, "isotope": "61Ni", "quadrupole_coupling_size_MHz": 4.79, "highest_NQR_line_MHz": 2.42}, "Ge": {"Vzz_1e21_V_per_m2": 11.9, "asymmetry": 0.0, "isotope": "73Ge", "quadrupole_coupling_size_MHz": 56.4, "highest_NQR_line_MHz": 9.41}, "P1": {"Vzz_1e21_V_per_m2": 5.09, "asymmetry": 0.0}, "P2": {"Vzz_1e21_V_per_m2": 6.33, "asymmetry": 0.0}, "P3": {"Vzz_1e21_V_per_m2": 7.46, "asymmetry": 0.0}}}, "ground_state": {"method": "r²SCAN", "program": "our DFT code", "energy_above_hull_meV_per_atom": 34, "magnetic_order": "none"}, "notes_on_the_results": {"notes": ["The gradient at Ni1 and Ni2 is less sure than the known error says. In our repeats of gradients over 0.3 × 10²¹ V/m² that passed our other checks, our DFT code's and VASP's sizes differed by over a quarter at 17 of 48 sites of Ni and 12 of 44 of Ir, against 4% of all others.", "At Ni1, Ni2, Ge, P1, P2 and P3, a coarser mesh of k-points may change the gradient by up to a quarter, or by 0.04 × 10²¹ V/m² where it is small."]}, "run_times": {"this_property": ["Our DFT code, r²SCAN single point with electric field gradients (10 atoms, 2,400 k-points): 44 s on 16 vCPUs (Intel Xeon).", "Our DFT code, r²SCAN single point with electric field gradients (10 atoms, 1,152 k-points): 54 s on 4 vCPUs (AMD EPYC).", "Together these used 15 vCPU-minutes."]}}